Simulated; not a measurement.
{"formula": "Sc6Ni5Pd", "space_group": "Cmmm", "property": "electric field gradients and quadrupole couplings", "method": {"name": "r²SCAN", "program": "dft", "known_error": "In our tests on 74 crystals, 83 quadrupole couplings of various elements lay typically 10% from the measured ones, and within 25% four times in five, though small ones can be far off."}, "caution": "Some of these results are doubtful; see the notes after them.", "structure": {"cell": {"a": 4.479, "b": 13.436, "c": 6.375}, "sites": [["Sc", "4k", 0, 0, 0.2434], ["Sc", "8n", 0, 0.3302, 0.2468], ["Ni", "2b", 0.5, 0, 0], ["Ni", "4i", 0, 0.1644, 0], ["Ni", "4j", 0, 0.1676, 0.5], ["Pd", "2c", 0.5, 0, 0.5]], "relaxed_in": "r²SCAN", "starting_structure": "a calculated one from the Alexandria database"}, "values": {"sites": null}, "ground_state": {"method": "r²SCAN", "program": "dft", "energy_above_hull_meV_per_atom": 7, "magnetic_order": "none"}, "notes_on_the_results": {"notes": ["The gradients are for atoms at rest. Vzz is the tensor's principal value of largest size, in 10²¹ V/m², and η its asymmetry. C_Q is the size of eQVzz/h, for ⁴⁵Sc, which has spin 7/2 and Q = −220 mb (Stone, IAEA, INDC(NDS)-0833, 2021). A site's number counts its element's sites in the structure's order. None is given as a value, since a gradient at Sc didn't settle.", "The gradient at Sc1 didn't settle, since its Vzz of about +0.03 changes by 0.09 on a coarser mesh of k-points.", "The gradient at Sc2 didn't settle, since its Vzz of about −0.19 changes by 0.07 on a coarser mesh of k-points.", "Vzz at other sites: Ni1 −0.88, Ni2 +0.40, Ni3 +0.43 (with η = 0.89, so of unsure sign), Pd −0.91.", "At another element's site that isn't called unsure, a coarser mesh of k-points may change the gradient by up to a quarter, or by 0.04 × 10²¹ V/m² where it is small."]}, "run_times": {"this_property": ["r²SCAN single point with electric field gradients, 2 runs (12 atoms): 16 s (480 k-points) and 24 s (960 k-points) on 16 vCPUs (AMD EPYC)."]}}